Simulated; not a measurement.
{"property": "capture of carriers at a defect's level", "host": "β-Ga₂O₃", "formula": "Ga2O3", "space_group": "C2/m", "defect": "F on a site of O next to N on a site of O", "symbol": "F_O–N_O", "level": "(+1/0)", "lies_on": "site 1 of O's 3 kinds (3 Ga at a mean 1.91 Å in the crystal) and site 3 of O's 3 kinds (3 Ga at a mean 1.87 Å in the crystal)", "method": "Every value is calculated by DFT, and not measured, in our plane-wave PAW DFT code. Each is under its method's name: the screened hybrid HSE06; DD-r²SCAN, which is r²SCAN with a share of 1/ε∞ = 0.265 of unscreened exact exchange; the middle-range hybrid HISS; or plain r²SCAN, whose gap is too narrow. The cell has 170 sites, on r²SCAN's lattice, with one mean-value k-point and smooth cutoffs centred on 510 eV (HSE06 and HISS) and 570 eV (DD-r²SCAN and r²SCAN). Each charge's start came from a search of many sites, shapes and spins in r²SCAN and HSE06, on an earlier build. HSE06 relaxed those starts. To find two states that a downhill path joins, one charge's structure is then given the other charge and relaxed. Each method relaxed both states at those spins, and followed each along the line through the minima, with closed shells kept unpolarised. Lower electronic states were searched for at both minima's structures, and not at the other points. The points take a looser SCF tolerance than the default, which moved a test's energy by under 0.2 meV. Where the carrier leaves its orbital on the defect, the difference of the two curves is extended as a straight line. Levels have Kumagai and Oba's correction (Phys. Rev. B 89, 195205), and count from that method's own band edges. The ions beyond the cell are added, as a second vibration that a point charge displaces, to the relaxation energies, Huang–Rhys factors, light, barriers and cross-sections. Cross-sections follow Alkauskas, Yan and Van de Walle (Phys. Rev. B 90, 075202), on each method's anharmonic curves. All take HSE06's electron–phonon coupling with the bands within 26 meV of the edge, uncorrected for the cell's charge, and a point charge's Sommerfeld factor at HSE06's harmonic mean mass. That analysis is by our own code. There is no spin–orbit coupling, dispersion term, vibrational entropy or narrowing of the gap by vibrations.", "lab_check": {"result": "This kind missed most of the marks that were set before it was compared with measurements. Only its levels passed. The figures are HSE06's, mostly for Si, Ge and GaN, and no gate oxide or silicon nitride was checked.", "levels": "Passed in HSE06 and DD-r²SCAN, and missed in the other two. 55 of 57 were found, and missed by 0.13 eV on average (10% of the gap), and by up to 0.67. DD-r²SCAN's missed by 0.13, HISS's by 0.18 and r²SCAN's by 0.28. Differences within a host missed by 0.14 eV, which is 90% of their mean size, though those over 0.2 eV had the right sign in 93% of pairs. The only three in oxides (Ga₂O₃ and ZnO) were all about 0.4 eV too shallow (34 to 71% of their depth). HSE06's gaps of GaN and AlN are 8% too narrow, and the other hybrids' 5 to 16% too wide. Oxides' gaps may be further off.", "relaxation_energies": "Missed. 20 were too large by 0.17 eV on average (53% of the measured mean), as an offset and not a factor, and the other hybrids' were larger still. In GaN about 0.07 eV of that comes from how the measured ones are defined. Changes within a host were good to 28%, and those over 0.1 eV had the right sign in 96% of pairs. Ten phonon energies were 37% too low, largely as they leave out the ions beyond the cell.", "light": "Missed. All 16 energies were too low, by 0.45 eV on average (17%; DD-r²SCAN's missed by 12% and HISS's by 11%) and by up to 1.3 in ZnO, though changes over 0.2 eV within a host all had the right sign. Ten widths in GaN were within 11% on average, but their order was unreliable.", "cross_sections": "Missed badly. 30 of 44 got a value. The 16 that release under three times their relaxation energy were off by a median factor of 10, and by up to 10⁵. The other 14 were off by a median factor of about 6,000, and by up to 10¹⁰ or more, nearly all too low, as were all 7 at attractive centres.", "barriers": "Missed. The cross-sections' own had a value for only 11, which missed by 0.02 eV on average, or as much as their size. Of the 16 classical barriers on the curves, 8 were under 0.1 eV, and the rest were 0.12 to 2.3 eV. So a high barrier or a small cross-section here doesn't show that the real capture is slow."}, "known_error": "A random sample, of 69 levels of 25 defects, was repeated in HSE06 in a cell about twice as large, at one k-point. In gaps over 2 eV the levels moved by 0.3% of the gap on average, the relaxation energies by 1.5% of their mean and the barriers by 5% of theirs. In narrower gaps those were 1.3%, 7% and 27%, the last mostly in a few cases. Cross-sections typically moved under twofold, but at worst by over 10⁵ (in Ge). By the later, fuller set of those repeats, about one in nine distances between the minima, and one in seven Huang–Rhys factors, moved by 10% or more. Searching 26 crossings in all coordinates changed their barriers by about 20% of their mean, and lowered 5 by over 0.1 eV. In a small cell, VASP's HSE06 repeated 172 sums of the two relaxation energies to 0.3% of their mean in the wider gaps, and to 0.5% in the narrower. In one more it ended in another electronic state, and was 55% higher. A barrier that rests on an extended curve is rough. Searching 61 defects again, with three times the random moves, found a lower state at 7 of their 183 stable charges (4%).", "definitions": "Q is the mass-weighted distance along the straight line from the higher charge's minimum (x = 0) to the lower's (x = 1). A charge's relaxation energy is its energy at the other's structure above its own minimum. Its phonon energy is from the cell's curvature along Q about that minimum, and its Huang–Rhys factor counts the phonons in its relaxation. A barrier on the curves is the least classical energy at which the two states meet, with the carrier at its band's edge. Tunnelling or a crossing off the line can make a real activation energy far lower, and a repulsive centre's field adds to it. Marcus's is (released − λ)²/4λ, for the mean relaxation energy λ, where the two are within twofold. A capture is inverted if it releases more than the final charge's relaxation energy. Light's energies are vertical ones, between the level and that band's edge. They're given where they lie in the gap and both charges keep the carrier on the defect, and don't show that it glows. A width is at half height, for a Gaussian. It takes one vibration along the line for all those in the cell, and so is narrower than they would give wherever soft and stiff ones both take part. A cross-section is for direct capture by many phonons alone, into one final structure, and is the coefficient over √(3kT/m), with the density-of-states mass. It leaves out capture through excited or hydrogen-like states, other vibrations, Auger capture and light, so a real one can be far larger. The carrier is taken to be in its band, though many oxides trap holes by themselves. A host's atom between the sites, with an empty site beside it, has sometimes just swung aside by about 1 Å, with its bonds whole. A small v is a vacancy.", "notes_with_values_in_HSE06_unless_they_name_another_method": ["In this host HSE06 traps a hole with no defect, about 0.24 eV from its band's edge. So a defect binds one only by as much as its level is deeper than that.", "Some of these results are doubtful; see the notes after them."], "band_gap_eV": {"HSE06": 4.21, "DD-r²SCAN": 5.54, "HISS": 5.39, "r²SCAN": 3.02}, "level_above_valence_band_eV": {"HSE06": 2.51, "DD-r²SCAN": 3.38, "HISS": 3.24, "r²SCAN": 1.72}, "distance_between_the_minima_u½Å": {"HSE06": 2.01, "DD-r²SCAN": 2.03, "HISS": 2.06, "r²SCAN": 1.95}, "longest_move_of_an_atom_Å": {"HSE06": 0.17, "DD-r²SCAN": 0.17, "HISS": 0.16, "r²SCAN": 0.18}, "part_of_each_relaxation_energy_from_ions_beyond_the_cell_eV": 0.3, "states": [{"charge": 1, "net_spin_μB": 1, "structure_in_HSE06": "One F lies on a 3-fold site of O, with 3 Ga at 1.92 to 2.24 Å. One N lies on a 3-fold site of O, with 3 Ga at 1.89 to 1.93 Å. Those two atoms are 2.89 Å apart.", "relaxation_energy_eV": {"HSE06": 1.09, "DD-r²SCAN": 1.15, "HISS": 1.18, "r²SCAN": 1.01}, "phonon_energy_meV": {"HSE06": 40, "DD-r²SCAN": 41, "HISS": 41, "r²SCAN": 40}, "Huang_Rhys_factor": {"HSE06": 23.0, "DD-r²SCAN": 24.0, "HISS": 25.0, "r²SCAN": 22.0}}, {"charge": 0, "net_spin_μB": 0, "structure_in_HSE06": "One F lies on a 3-fold site of O, with 3 Ga at 1.90 to 2.34 Å. One N lies on a 3-fold site of O, with 3 Ga at 1.81 to 1.82 Å. Those two atoms are 2.94 Å apart.", "relaxation_energy_eV": {"HSE06": 1.13, "DD-r²SCAN": 1.19, "HISS": 1.21, "r²SCAN": 1.05}, "phonon_energy_meV": {"HSE06": 42, "DD-r²SCAN": 43, "HISS": 43, "r²SCAN": 42}, "Huang_Rhys_factor": {"HSE06": 23.0, "DD-r²SCAN": 24.0, "HISS": 25.0, "r²SCAN": 22.0}}], "electron_capture": {"reaction": "F_O–N_O(+1) + e⁻ → F_O–N_O(0)", "centre": "attractive", "energy_released_eV": {"HSE06": 1.7, "DD-r²SCAN": 2.16, "HISS": 2.15, "r²SCAN": 1.3}, "barrier_on_the_curves_eV": {"HSE06": 0.07, "r²SCAN": 0.02}, "Marcus's_barrier_eV": {"HSE06": 0.08, "DD-r²SCAN": 0.21, "HISS": 0.19, "r²SCAN": 0.02}, "emitted_light_eV": {"HSE06": 0.56, "DD-r²SCAN": 0.98, "HISS": 0.94, "r²SCAN": 0.25}, "its_width_at_0_K_eV": {"DD-r²SCAN": 0.58, "HISS": 0.59}, "absorbed_light_that_frees_the_carrier_eV": {"HSE06": 2.79, "DD-r²SCAN": 3.31, "HISS": 3.33, "r²SCAN": 2.31}, "doubts_on_the_cross_section": "An attractive centre often captures much faster through its hydrogen-like states.", "direct_multiphonon_cross_section_at_300_K_cm²": {"HSE06": 2.4e-17, "DD-r²SCAN": 1.2e-18, "HISS": 1.9e-18, "r²SCAN": 8.8e-17}, "its_range_among_the_hybrids_in_decades": 1.3, "in_HSE06": {"coupling_eV_per_u½Å": 0.0019, "coupling_taken_at": "F_O–N_O(0)", "Sommerfeld_factor_at_300_K": 7.7, "coefficient_at_300_K_cm³_per_s": 5.4e-10, "cross_section_cm²": {"150 K": 3.3e-17, "450 K": 2.2e-17}, "its_activation_energy_near_300_K_eV": -0.01}}, "hole_capture": {"reaction": "F_O–N_O(0) + h⁺ → F_O–N_O(+1)", "centre": "neutral", "energy_released_eV": {"HSE06": 2.51, "DD-r²SCAN": 3.38, "HISS": 3.24, "r²SCAN": 1.72}, "Marcus's_barrier_eV": {"HSE06": 0.44, "DD-r²SCAN": 1.04, "HISS": 0.87, "r²SCAN": 0.12}, "emitted_light_eV": {"HSE06": 1.42, "DD-r²SCAN": 2.23, "HISS": 2.06, "r²SCAN": 0.71}, "its_width_at_0_K_eV": {"HSE06": 0.55, "DD-r²SCAN": 0.57, "HISS": 0.58, "r²SCAN": 0.53}, "absorbed_light_that_frees_the_carrier_eV": {"HSE06": 3.64, "DD-r²SCAN": 4.56, "HISS": 4.45, "r²SCAN": 2.77}, "direct_multiphonon_cross_section_at_300_K_cm²": {"HSE06": 4.3e-20, "DD-r²SCAN": "under 1e-24", "HISS": 6.7e-24, "r²SCAN": 8.2e-17}, "in_HSE06": {"coupling_eV_per_u½Å": 0.01, "coupling_taken_at": "F_O–N_O(+1)", "Sommerfeld_factor_at_300_K": 1.0, "coefficient_at_300_K_cm³_per_s": 2.6e-13, "cross_section_cm²": {"150 K": 1.3e-20, "450 K": 2e-19}, "its_activation_energy_near_300_K_eV": 0.08}}, "agreement_between_methods": {"the_level_lies": {"in the gap's upper half": "HSE06, DD-r²SCAN, HISS and r²SCAN"}, "the_lower_barrier_on_the_curves_is": {"the electron's": "HSE06, DD-r²SCAN, HISS and r²SCAN"}, "the_electron's_capture_is": {"inverted": "HSE06, DD-r²SCAN, HISS and r²SCAN"}, "the_hole's_capture_is": {"inverted": "HSE06, DD-r²SCAN, HISS and r²SCAN"}, "range_of_λ_among_the_hybrids_as_percent_of_its_mean": 7}, "atoms_in_HSE06": {"orbital_that_takes_the_carrier": "By Löwdin's projections at x = 0.5 and one k-point, which can make like atoms differ, it has 77% on N1 (mostly p), and 1% on the half of the atoms that is furthest from the defect.", "bonds_and_near_distances_that_change_most_Å_from_+1_to_0": ["Ga4–N1 1.930 → 1.824", "Ga1–N1 1.887 → 1.806", "Ga4–O2 2.084 → 2.162", "Ga2–N1 1.897 → 1.819", "Ga2–O5 1.865 → 1.910", "Ga1–O4 1.861 → 1.905"], "columns": "atom | place at x = 0, in Å from the defect's middle | move to x = 1, in Å | moments at x = 0 and 1, in μB | Bader charges likewise", "nearest_atoms": ["F1 | 1.12 0.78 -0.48 | 0.06 0.07 -0.03 | 0.00 0.00 | -0.81 -0.81", "N1 | -1.12 -0.78 0.48 | 0.04 0.01 -0.02 | 0.78 0.00 | -1.17 -1.66", "Ga1 | -2.17 0.77 0.19 | 0.08 -0.06 0.02 | 0.03 0.00 | 1.92 1.90", "Ga2 | -2.17 -2.33 0.19 | 0.08 0.07 0.01 | 0.03 0.00 | 1.92 1.89", "Ga3 | 0.57 0.74 -2.31 | -0.01 0.00 0.01 | 0.00 0.00 | 2.01 2.01", "Ga4 | 0.74 -0.91 0.94 | -0.07 -0.03 -0.02 | 0.02 0.00 | 2.00 1.95", "Ga5 | 0.70 2.37 0.94 | 0.00 0.00 0.00 | 0.00 0.00 | 2.06 2.06", "O1 | -1.71 -0.78 3.11 | -0.04 0.00 0.17 | 0.05 0.00 | -1.32 -1.34", "O2 | 0.59 0.76 2.17 | 0.01 0.04 0.03 | 0.00 0.00 | -1.34 -1.34", "O3 | -0.38 -0.80 -2.31 | 0.03 -0.01 -0.12 | 0.03 0.00 | -1.32 -1.33", "O4 | -3.50 0.75 1.49 | 0.01 0.01 0.00 | 0.01 0.00 | -1.34 -1.35", "O5 | -3.50 -2.32 1.49 | 0.01 -0.01 0.00 | 0.00 0.00 | -1.34 -1.35"]}, "curves_in_HSE06": {"columns": "x | Q in u½Å | the cell's energy in eV above its own minimum, of F_O–N_O(+1) | of F_O–N_O(0). Brackets mark a point that the curve leaves out, as one charge's electrons are changing their state there or before it, and a dash one that wasn't obtained.", "points": ["-1.82 | -3.66 | 2.598 | (5.434)", "-1.34 | -2.68 | 1.399 | (4.014)", "-0.87 | -1.75 | 0.599 | 2.746", "-0.42 | -0.84 | 0.139 | 1.646", "0.00 | 0.00 | 0.000 | 0.835", "0.25 | 0.50 | 0.049 | 0.475", "0.50 | 1.00 | 0.198 | 0.213", "0.75 | 1.51 | 0.447 | 0.054", "1.00 | 2.01 | 0.797 | 0.000", "1.40 | 2.82 | 1.575 | 0.145", "1.82 | 3.66 | 2.648 | 0.607", "2.24 | 4.49 | (3.924) | 1.409", "2.67 | 5.35 | – | 2.611"]}, "host_crystal": {"primitive_cell_Å": ["0.0000 3.0398 0.0000", "-1.3888 0.0000 5.6410", "6.1283 -1.5199 0.0022"], "supercell_matrix": [[-2, -2, -1], [-4, 1, 0], [1, -1, -2]], "nearest_image_Å": 12.6, "means_over_directions_in_r²SCAN": {"optical_permittivity": 3.78, "static_permittivity": 11.0, "mean_longitudinal_optical_phonon_meV": 80}, "masses_of_one_band_and_valley_in_HSE06": {"electron": {"density_of_states": 0.27, "harmonic_mean": 0.27}, "hole": {"density_of_states": 3.7, "harmonic_mean": 3.6}}}, "notes_on_the_results": {"notes_with_values_in_HSE06_unless_they_name_another_method": ["This F_O–N_O(0) lies 0.70 eV above the lowest that was found at that charge, which lies on site 1 of O's 3 kinds (3 Ga at a mean 1.91 Å in the crystal) and site 2 of O's 3 kinds (4 Ga at a mean 2.01 Å in the crystal). The level between the two charges' lowest states, which needs a change of site, is at 1.81 eV from the valence band's edge."]}, "run_times": ["HSE06 relaxation and search for lower electronic states in our DFT code, 4 runs (170 atoms): 21 to 46 s each on one H100.", "HSE06 in our DFT code: both charges' relaxations, the points of both curves, and the searches for lower electronic states (170 atoms): 182 s on one H100.", "HSE06 relaxation of the perfect supercell, and band edges in the primitive cell, in our DFT code (170 atoms): 19 s on one H200.", "HSE06 electron–phonon couplings with the band edges in our DFT code (170 atoms): 157 s on one H100.", "DD-r²SCAN in our DFT code: both charges' relaxations, the points of both curves, and the searches for lower electronic states (170 atoms): 282 s on one H100.", "DD-r²SCAN relaxation of the perfect supercell, and band edges in the primitive cell, in our DFT code (170 atoms): 23 s on one H200.", "HISS in our DFT code: both charges' relaxations, the points of both curves, and the searches for lower electronic states (170 atoms): 253 s on one H100.", "HISS relaxation of the perfect supercell, and band edges in the primitive cell, in our DFT code (170 atoms): 51 s on one H200.", "r²SCAN in our DFT code: both charges' relaxations, the points of both curves, and the searches for lower electronic states (170 atoms): 859 s on 32 vCPUs (Intel Xeon 6975P-C).", "r²SCAN relaxation of the perfect supercell, and band edges in the primitive cell, in our DFT code (170 atoms): 30 s on 32 vCPUs (AMD EPYC)."]}